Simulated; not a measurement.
{"formula": "Ca3Zn(SeO3)4", "space_group": "I4_1/a", "property": "relaxed structure and formation energy", "method": {"name": "r²SCAN", "program": "dft", "known_error": "On oxides and halides in our tests, it missed measured formation enthalpies by 0.07 eV per atom and volumes by 1% on average. Its competing phases and elements may have used any of our builds. Put on one zero, their energies agreed within 0.13 meV per atom in nine of ten, but about one magnetic run in fifty ended in another state."}, "notes": ["A learned potential took the relaxation's first steps, and DFT finished it. No distortion of lower symmetry was looked for, except any that an order of spins or orbitals brings, so the crystal may be unstable against one.", "The hull is built from a list of measured and predicted phases of these elements, in the same method. Most of those were relaxed by a learned potential and then loosely by DFT, which in a few left the potential's cell as it was.", "A label such as Ca1 counts that element's sites, in the structure's order.", "The formation energy is relative to fcc Ca, hcp Zn, trigonal Se and O₂ molecules.", "Our list of phases has no other structure of this formula, so none was compared.", "The gap in r²SCAN is typically 20 to 30% too narrow, by our tests."], "structure": {"origin_choice": 2, "cell": {"a": 7.559, "c": 22.613}, "sites": [["Ca", "4a", 0, 0.25, 0.125], ["Ca", "8e", 0, 0.25, 0.3006], ["Zn", "4b", 0, 0.25, 0.625], ["Se", "16f", 0.1673, 0.0699, 0.4413], ["O", "16f", 0.0833, 0.4454, 0.8753], ["O", "16f", 0.0974, 0.0623, 0.6751], ["O", "16f", 0.129, 0.3959, 0.0306]], "relaxed_in": "r²SCAN", "before_relaxation": {"source": "a guess, made by putting other elements into another crystal's structure, and relaxing or resizing it with learned potentials", "space_group": "I4_1/a", "origin_choice": 2, "cell": {"a": 7.566, "c": 22.57}, "sites": [["Ca", "4a", 0, 0.25, 0.125], ["Ca", "8e", 0, 0.25, 0.3002], ["Zn", "4b", 0, 0.25, 0.625], ["Se", "16f", 0.167, 0.0701, 0.4414], ["O", "16f", 0.0859, 0.4453, 0.8758], ["O", "16f", 0.0967, 0.0646, 0.6761], ["O", "16f", 0.1289, 0.396, 0.0309]]}}, "values": {"formation_energy_eV_per_atom": -1.838, "energy_above_hull_meV_per_atom": 0, "cohesive_energy_eV_per_atom": 4.43, "band_gap_eV": 4.8, "gap_is_direct": true, "least_direct_gap_eV": 4.8, "density_g_per_cm3": 3.56, "volume_Å3_per_atom": 16.15, "magnetic_order": "none", "dimensions_of_bonding": 3, "is_polar": false, "nearest_neighbours_Å": {"Se–O": 1.69, "Zn–O": 1.96, "Ca–O": 2.32}, "neighbours": {"Ca1": "8 O (4 at 2.39 and 4 at 2.59 Å)", "Ca2": "8 O (6 at 2.32 to 2.53 and 2 at 2.88 Å)", "Zn": "4 O at 1.96 Å [ZnO₄ tetrahedron]", "Se": "3 O (2 at 1.69 and 1 at 1.73 Å) [SeO₃ trigonal pyramid]", "O1": "1 Se at 1.69 Å and 2 Ca at 2.32 and 2.39 Å", "O2": "1 Se at 1.73 Å, 1 Zn at 1.96 Å (Se–O–Zn 115°) and 1 Ca at 2.53 Å", "O3": "1 Se at 1.69 Å and 3 Ca (1 at 2.35, 1 at 2.59 and 1 at 2.88 Å)"}, "shortest_distances_of_other_pairs_Å": {"Ca–Ca": 3.97}, "lowest_mixture_of_other_formulas": [{"formula": "CaSeO3", "space_group": "P2_1/c", "share_of_atoms": 0.75, "formation_energy_eV_per_atom": -2.038, "structure_is_from": "the Materials Project"}, {"formula": "ZnSeO3", "space_group": "Pbca", "share_of_atoms": 0.25, "formation_energy_eV_per_atom": -1.193, "structure_is_from": "the Materials Project"}], "energy_above_that_mixture_meV_per_atom": -11}, "notes_on_the_results": {"notes": ["Through its 8 O, Ca1 shares edges with 6 Ca and 4 Se. Through its 8 O, Ca2 shares edges with 5 Ca and 2 Se, and corners with 2 Zn and 4 Se. Through its 4 O, Zn shares corners with 4 Ca and 4 Se. Through its 3 O, Se shares edges with 2 Ca, and corners with 2 Ca and 1 Zn.", "The relaxed crystal is itself among the listed phases, one built by analogy with a form of Ca₃CoSe₄O₁₂.", "No moments survive from a start with parallel spins.", "The band gap is direct, at Γ."]}, "run_times": {"relaxation_and_ground_state": ["The learned potential PET-MAD, first guess at the structure, which DFT may not use (40 atoms): 14 s on 4 vCPUs (AMD EPYC).", "r²SCAN single point, 2 runs (40 atoms): 11 s (3×3×3 k-mesh, spin-polarised) and 16 s (75 k-points) on 16 vCPUs (AMD EPYC).", "r²SCAN relaxation (40 atoms, 3×3×3 k-mesh, 5 steps): 14 s on 16 vCPUs (AMD EPYC).", "r²SCAN single point with band energies, 2 runs (40 atoms, 3×3×3 k-mesh): 10 s (bands at 3 k-points) and 23 s (bands at 36 k-points) on 16 vCPUs (AMD EPYC).", "Together these used 21 vCPU-minutes."]}}